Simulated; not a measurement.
{"formula": "Sr2(Se2O5)(SeO3)", "space_group": "P-1", "property": "relaxed structure and formation energy", "method": {"name": "r²SCAN", "program": "dft", "known_error": "On oxides and halides in our tests, it missed measured formation enthalpies by 0.07 eV per atom and volumes by 1% on average. Its competing phases and elements may have used any of our builds. Put on one zero, their energies agreed within 0.13 meV per atom in nine of ten, but about one magnetic run in fifty ended in another state."}, "notes": ["The hull is built from a list of measured and predicted phases of these elements, in the same method. Most of those were relaxed by a learned potential and then loosely by DFT, which in a few left the potential's cell as it was.", "A label such as Sr1 counts that element's sites, in the structure's order.", "The formation energy is relative to fcc Sr (ferromagnetic in r²SCAN, unlike the real metal; the moments lower that metal by about 8 meV per Sr atom), trigonal Se and O₂ molecules.", "Our list of phases has no other structure of this formula, so none was compared.", "The gap in r²SCAN is typically 20 to 30% too narrow, by our tests."], "structure": {"cell": {"a": 5.728, "b": 8.623, "c": 9.164, "alpha": 93.7, "beta": 96.01, "gamma": 99.6}, "sites": [["Sr", "2i", 0.198, 0.329, 0.0341], ["Sr", "2i", 0.26, 0.5448, 0.6506], ["Se", "2i", 0.2006, 0.1726, 0.4141], ["Se", "2i", 0.2916, 0.9415, 0.8188], ["Se", "2i", 0.3341, 0.6853, 0.2425], ["O", "2i", 0.0251, 0.9737, 0.694], ["O", "2i", 0.043, 0.3055, 0.4743], ["O", "2i", 0.0595, 0.5757, 0.1817], ["O", "2i", 0.2004, 0.7576, 0.8633], ["O", "2i", 0.2598, 0.0606, 0.9601], ["O", "2i", 0.3463, 0.259, 0.2833], ["O", "2i", 0.41, 0.6264, 0.4103], ["O", "2i", 0.4939, 0.417, 0.8565]], "relaxed_in": "r²SCAN", "before_relaxation": {"source": "a guess, made by putting other elements into another crystal's structure, and relaxing or resizing it with learned potentials", "space_group": "P-1", "cell": {"a": 5.749, "b": 8.588, "c": 9.141, "alpha": 92.39, "beta": 95.78, "gamma": 98.05}, "sites": [["Sr", "2i", 0.2043, 0.3304, 0.0362], ["Sr", "2i", 0.26, 0.5452, 0.6496], ["Se", "2i", 0.2154, 0.1753, 0.4226], ["Se", "2i", 0.2734, 0.9417, 0.8041], ["Se", "2i", 0.324, 0.6841, 0.2383], ["O", "2i", 0.0017, 0.9712, 0.6825], ["O", "2i", 0.0521, 0.3082, 0.4791], ["O", "2i", 0.0557, 0.5737, 0.18], ["O", "2i", 0.1921, 0.7596, 0.8578], ["O", "2i", 0.2457, 0.0644, 0.9421], ["O", "2i", 0.3572, 0.2607, 0.2885], ["O", "2i", 0.4039, 0.6242, 0.4072], ["O", "2i", 0.4996, 0.4179, 0.859]]}}, "values": {"formation_energy_eV_per_atom": -1.761, "energy_above_hull_meV_per_atom": 3, "cohesive_energy_eV_per_atom": 4.37, "band_gap_eV": 3.96, "gap_is_direct": false, "least_direct_gap_eV": 3.99, "density_g_per_cm3": 4.06, "volume_Å3_per_atom": 17.01, "magnetic_order": "none", "dimensions_of_bonding": 3, "is_polar": false, "nearest_neighbours_Å": {"Se–O": 1.64, "Sr–O": 2.46}, "neighbours": {"Sr1": "7 O at 2.46 to 2.72 Å", "Sr2": "8 O at 2.54 to 2.68 Å", "Se1 and Se3": "3 O at 1.67 to 1.81 Å [SeO₃ trigonal pyramid]", "Se2": "3 O (1 at 1.64, 1 at 1.68 and 1 at 1.88 Å, the nearest two 106° apart)", "O1": "2 Se at 1.81 and 1.88 Å (128° apart)", "O2, O4, O6 and O7": "1 Se at 1.67 to 1.69 Å and 2 Sr at 2.50 to 2.68 Å", "O3 and O8": "1 Se at 1.71 to 1.72 Å and 3 Sr at 2.53 to 2.72 Å", "O5": "1 Se at 1.64 Å and 1 Sr at 2.46 Å"}, "shortest_distances_of_other_pairs_Å": {"Sr–Sr": 3.78}, "lowest_mixture_of_other_formulas": [{"formula": "SrSe2O5", "space_group": "P-1", "share_of_atoms": 0.615, "formation_energy_eV_per_atom": -1.583, "structure_is_from": "the Materials Project"}, {"formula": "SrSeO3", "space_group": "P2_1/m", "share_of_atoms": 0.385, "formation_energy_eV_per_atom": -2.052, "structure_is_from": "the Materials Project"}], "energy_above_that_mixture_meV_per_atom": 3}, "notes_on_the_results": {"notes": ["DFT reaches this structure both by itself and after a learned potential has taken the relaxation's first steps. No distortion of lower symmetry was looked for, except any that an order of spins or orbitals brings, so the crystal may be unstable against one.", "Through its 7 O, Sr1 shares edges with 5 Sr and 1 Se, and corners with 5 Se. Through its 8 O, Sr2 shares edges with 5 Sr and 1 Se, and corners with 6 Se. Through its 3 O, Se1 shares corners with 4 Sr and 1 Se (Se–O–Se 128°). Through its 3 O, Se2 shares corners with 3 Sr and 1 Se (Se–O–Se 128°). Through its 3 O, Se3 shares edges with 2 Sr, and corners with 4 Sr.", "No moments survive from a start with parallel spins.", "The band gap is indirect, from a point near k = (0.28, 0.13, −0.54) to a point near k = (−0.06, 0.2, 0.07). The least direct gap lies at Γ. Here k is in the reciprocal axes of the conventional cell."]}, "run_times": {"relaxation_and_ground_state": ["The learned potential PET-MAD, first guess at the structure, which DFT may not use (26 atoms): 1.7 min on 4 vCPUs (AMD EPYC).", "r²SCAN single point, 3 runs (26 atoms): from 14 s (24 k-points, spin-polarised) to 28 s (96 k-points) on 16 vCPUs (AMD EPYC), summing to 58 s.", "r²SCAN relaxation, 2 runs (26 atoms): 14 s (18 k-points, 7 steps) and 18 s (24 k-points, 8 steps) on 16 vCPUs (AMD EPYC).", "r²SCAN single point with band energies, 3 runs (26 atoms, 24 k-points): from 11 s (bands at 15 k-points) to 20 s (bands at 69 k-points) on 16 vCPUs (AMD EPYC), summing to 47 s.", "Together these used 43 vCPU-minutes."]}}